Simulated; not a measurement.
{"formula": "Sr3Nb2MoO9", "space_group": "P-3m1", "property": "plasma frequency and Fermi velocity", "method": {"name": "r²SCAN+U (U = 2.7 eV on Mo)", "program": "The DFT code and BoltzTraP2 26.3.1", "known_error": "In our tests on 28 metals, its plasma frequencies missed the measured ones by 13% in the median and were mostly too high, most of all in the magnets Fe and FeSn, at 1.7 and 2.6 times the measured."}, "notes": ["BoltzTraP2 interpolated the bands from 2206 irreducible k-points. The sums over the Fermi surface are at 300 K, without spin–orbit coupling. The plasma frequency is Drude's, unscreened. All electrons are taken to have one mean free path λ, which isn't calculated. Correlations that make electrons heavier are left out.", "These figures depend on the U, and this method can leave a real Mott insulator metallic.", "These are the figures of the magnetic order that is given, and can change much with that order.", "The remaining notes are on the crystal's structure and ground state.", "r²SCAN+U can choose the wrong magnetic order, or give one to a crystal that really has none."], "caution": "The crystal's structure or ground state is in some doubt; see the notes after the results.", "values": {"plasma_frequency_eV": 2.43, "rms_fermi_velocity_1e5_m_per_s": 4.51, "resistivity_times_mean_free_path_1e-16_ohm_m2": 39.8, "lowest_plasma_frequency_eV": 2.09, "highest_plasma_frequency_eV": 2.58, "resistivity_times_mean_free_path_along_best_axis_1e-16_ohm_m2": 36.4, "resistivity_times_mean_free_path_along_worst_axis_1e-16_ohm_m2": 48.8, "spin_polarisation_of_current_percent": -100}, "structure": {"cell": {"a": 5.714, "c": 7.017}, "sites": [["Sr", "1a", 0, 0, 0], ["Sr", "2d", "1/3", "2/3", 0.3379], ["Nb", "2d", "1/3", "2/3", 0.8313], ["Mo", "1b", 0, 0, 0.5], ["O", "3e", 0.5, 0, 0], ["O", "6i", 0.1697, 0.8303, 0.673]], "relaxed_in": "r²SCAN+U (U = 2.7 eV on Mo)", "starting_structure": "a calculated one from the Alexandria database"}, "ground_state": {"method": "r²SCAN+U", "program": "dft", "energy_above_hull_meV_per_atom": 52, "magnetic_order": "ferromagnetic"}, "notes_on_the_results": {"notes": ["The plasma frequency is 2.58 eV in the ab plane and 2.09 along c, with a root mean square of 2.43.", "The resistivity times λ is 36.4 × 10⁻¹⁶ Ω m² in the ab plane and 48.8 along c, with a harmonic mean of 39.8.", "The mean plasma frequency is 0.00 eV for the majority spin and 2.43 eV for the minority spin, which add in squares. In these sums the two spins have 0.00 and 0.15 states per eV and atom. With one relaxation time, the current's spin polarisation is 100%, in favour of the minority spin.", "The remaining notes are on the crystal's structure and ground state.", "The lowest calculated mixture of competing phases rests on the fitted energy of Mo, with which that metal's compounds are usually off by 0.1 eV for each of its atoms, and seldom by over 0.3. Alloys and other metal-rich compounds of Mo are left out in r²SCAN+U, and one of them might lower the mixture.", "The Mo ions lie on a symmetry axis and, by a rough count from the net moment, may have their d level partly filled. Uniform strains that split it led to no clearly lower state, but no run started from a Jahn–Teller distortion that alternates from ion to ion. So r²SCAN+U could have missed a gap that needs such a distortion, or an order of the orbitals or charges.", "The ground state's Fermi level lies about 0.8 eV above a gap of about 0.6 eV, with 1 electron between them for every 15 atoms.", "The crystal comes out as a metal with its U, which suits insulators: a U favours moments, and an order of charges or orbitals that would open a gap can be missed."]}, "run_times": {"this_property": ["r²SCAN+U single point with band energies, 12 runs (15 atoms, 525 k-points, spin-polarised): from 22 s (bands at 55 k-points) to 53 s (bands at 735 k-points) on 16 vCPUs (AMD EPYC), summing to 7.3 min.", "BoltzTraP2, band interpolation and Boltzmann transport, 5 runs (15 atoms, 6 bands): from 3 s (55 irreducible k-points) to 28 s (2,206 irreducible k-points) on 4 vCPUs (Intel Xeon), summing to 45 s.", "Together these used 2.0 vCPU-hours."]}}